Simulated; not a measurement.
{"formula": "Sr2RhPtZn6", "space_group": "Fm-3m", "property": "optical response and colour of a metal", "method": {"name": "r²SCAN", "program": "dft", "known_error": "In our tests on 21 metals, its reflectance near 633 nm missed the measured one by 4 percentage points in the median, but by 19 to 28 in copper, TiN and AuAl₂, and in an earlier test by 38 in VN."}, "notes": ["The spectrum is that of independent particles, without local fields or spin–orbit coupling. The free electrons' damping isn't calculated, but taken as 0.1 eV. The transitions between bands are smeared by 0.1 eV, and their lifetimes, which would smooth peaks and dips, are left out.", "A reflectance is a flat surface's at normal incidence, and the colour is that of its mirror reflection in daylight. They and ε are means over polarisations. The film is free-standing and has that mean ε, and the sunlight is AM1.5G. The sphere is far smaller than the wavelength, and a value for a range is a mean over photon energy.", "The lowest plasmon is taken as the first energy at which ε₁ rises through zero with an ε₂ under 2, or under 5 if that zero is sharp. The strongest peak of energy loss can lie far higher. Over 8 eV ε₁ often grazes zero, so the plasmon can be many eV wide, and another zero could have counted. Its energy hasn't been tested against measurement."], "structure": {"cell": {"a": 9.614}, "sites": [["Sr", "8c", 0.25, 0.25, 0.25], ["Rh", "4a", 0, 0, 0], ["Pt", "4b", 0.5, 0.5, 0.5], ["Zn", "24e", 0.2477, 0, 0]], "relaxed_in": "r²SCAN", "starting_structure": "a calculated one from the Alexandria database"}, "values": {"unscreened_plasma_energy_of_free_electrons_eV": 4.02, "lowest_plasmon_eV": 12.13, "interband_onset_eV": null, "reflectance_percent": {"450 nm": 41, "550 nm": 33, "633 nm": 34, "650 nm": 34}, "permittivity_at_633_nm": {"ε1": 5.6, "ε2": 9.1}, "interband_ε2": {"0.5 eV": 4.4, "0.75 eV": 3.3, "1 eV": 5.7, "1.25 eV": 7.1, "1.5 eV": 8.5, "2 eV": 8.8, "3 eV": 12, "5 eV": 6.4}, "colour_CIELAB": {"L*": 65, "a*": 2, "b*": -7, "C*": 8}, "sunlight_absorbed_by_an_opaque_piece_percent": 58, "daylight_through_a_10_nm_film_percent": 42, "absorption_of_a_small_sphere_in_water_um2_per_um3": {"400 to 700 nm": 14, "700 to 1350 nm": 11}, "mean_interband_ε2_from_800_to_2500_nm": 5.7}, "ground_state": {"method": "r²SCAN", "program": "dft", "energy_above_hull_meV_per_atom": 72, "magnetic_order": "none"}, "notes_on_the_results": {"notes": ["The mean ε₁ first rises through zero at 1.11 eV, but with an ε₂ of 7.5 that is too damped to count as a plasmon. The lowest zero that is sharp, or has little loss, is the plasmon at 12.13 eV.", "Up to 8 eV, the mean ε₂ of the transitions between bands has a local peak of 14 at 3.2 eV. It is already over 1 at 0.3 eV, the lowest energy that is looked at, so no onset is given. A clear window, in which it stays under 1 just above the plasmon, is looked for only where the plasmon lies under 5 eV.", "Between 0.5 and 5 eV, a small sphere of it in water absorbs with its most prominent peak at 0.99 eV, where its cross-section for each volume is 15 μm² per μm³ and ε is −3.0 + 7.3i. By 5 eV that cross-section has risen further, to 82. The sphere's plasmon needs ε₁ near −3.5 and a small ε₂."]}, "run_times": {"this_property": ["r²SCAN single point with independent-particle optics (10 atoms, 7×7×7 k-mesh, 147 bands, k·p interpolation between the k-points): 42 s on 4 vCPUs (AMD EPYC)."]}}